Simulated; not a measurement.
{"material": "amorphous Zr₆₉Y₃₁ oxide", "family": "amorphous high-κ oxides", "design": {"base": "Zr", "second": "Y", "second_percent": 31, "third": null, "third_percent": 0, "fourth": null, "fourth_percent": 0, "nitrogen": 0}, "nominal_atomic_percent": {"O": 64.85, "Y": 10.9, "Zr": 24.25}, "method": "One cell of this glass, which learned potentials quenched from the melt and DFT then relaxed. One cell's values scatter about the glass's. Springs kept the hot anions from pairing. So fast a quench leaves more disorder than a real glass has, and the composition may really crystallise or unmix. VASP then calculated the cells in r²SCAN+rVV10 at one k-point, without spin. A cell counts as relaxed if no force is over 0.15 eV/Å. A learned potential proposes how the ions follow a strain or a field, and directions in which it slides are pinned. That can leave one cell's modulus a fifth too high. The moduli are Voigt's averages, an upper bound. Neighbours are counted within 1.32 times the cation's usual distance to its three nearest anions, and their means are over the cations. The mean bond length averages each kind of bond's median. The formation energy is from the elements' crystals and molecules, whose runs had their own cutoff and k-meshes, with no correction. The electrons' responses are plain r²SCAN's. The spectrum is of independent electrons on a finer mesh, with the empty bands raised by HSE06's shift. Tauc's line is fitted where α is 30,000 to 200,000 per cm, and no gap is given where it ends well below the cells' lowest transitions. The index is at 633 nm, from ε∞ in a finite field, with that spectrum's dispersion.", "check_against_measurements": {"summary": "Against measurements on dense films and bulk glasses of oxides and oxynitrides, this method's mean error, and its root-mean-square error in a change, were: density 1% low and 5% (45 cases); Young's modulus 18% low and 21% (29 cases); index 1% high and 3% (34 cases); dielectric constant κ 3% low and 37% (76 cases); Tauc gap 13% low and 23% (31 cases, and 1 with no value). Over amorphous materials of all sorts, they were 1% high and 2% for 50 bond lengths, and 1% high and 13% for 53 coordination numbers. No formation energy or thermal conductivity was compared.", "properties": {"density": {"bar": "met", "least_change_taken_as_resolved": "12%"}, "Young's modulus": {"bar": "missed, with an error in a change of 21% (23% among films), against a bar of 11% and 64% for predicting no change", "least_change_taken_as_resolved": "26%"}, "refractive index": {"bar": "missed, with an error in a change of 4.1% among films, against a bar of 3.5% and 19% for predicting no change", "least_change_taken_as_resolved": "7%"}, "dielectric constant κ": {"bar": "missed, with an error in a change of 37% (45% among films), against a bar of 15% and 90% for predicting no change", "least_change_taken_as_resolved": "57%"}, "Tauc gap": {"bar": "missed, with an error in a change of 23%, against a bar of 9% and 39% for predicting no change", "least_change_taken_as_resolved": "26%"}, "mean bond length": {"bar": "missed, with an error in a change of 2.7% among films, against a bar of 2% and 22% for predicting no change", "least_change_taken_as_resolved": "4%"}, "mean coordination number": {"bar": "missed, with an error in a change of 13% (15% among films), against a bar of 10% and 69% for predicting no change", "least_change_taken_as_resolved": "17%"}}}, "known_limit": "In the comparison with measurements, five of nine films with much La or Zr had a calculated κ of 1.6 to 1.8 times the measured one, though two of LaLuO₃ had a third too little. So a rise in κ that comes from adding either may not be real.", "atoms_in_the_cell": {"O": 63, "Y": 10, "Zr": 24}, "density_g_per_cm3": 5.282, "youngs_modulus_gpa": 110.607, "mean_coordination": 6.412, "mean_bond_length_angstrom": 2.178, "formation_energy_ev_per_atom": -3.694, "static_dielectric_constant": 20.404, "refractive_index": 2.109, "tauc_gap_ev": 5.103, "bulk_modulus_gpa": 107.731, "shear_modulus_gpa": 41.616, "electronic_dielectric_constant": 4.303, "hse06_gap_between_levels_at_gamma_ev": 5.022, "failures": [], "structure_from_the_learned_potential": {"cubic_cell_side_angstrom": 10.875, "positions_angstrom": {"O": [[2.292, 6.17, 9.123], [10.468, 10.539, 2.468], [4.233, 3.649, 0.388], [5.644, 0.382, 2.768], [2.792, 3.57, 9.083], [0.384, 4.33, 7.225], [9.025, 10.477, 5.594], [2.374, 4.548, 2.038], [8.759, 9.41, 0.51], [8.906, 7.481, 5.523], [3.296, 8.667, 8.076], [3.808, 1.139, 0.314], [9.462, 6.94, 1.994], [0.865, 6.043, 0.454], [6.655, 6.387, 2.023], [4.09, 2.957, 3.161], [1.488, 3.181, 0.214], [5.648, 8.32, 4.19], [2.538, 3.351, 5.825], [10.045, 3.655, 1.86], [4.826, 5.717, 8.139], [6.516, 3.25, 10.09], [10.134, 2.998, 9.552], [3.381, 0.62, 5.094], [6.391, 8.931, 1.355], [10.167, 1.821, 4.738], [0.731, 10.205, 5.826], [9.547, 7.289, 9.988], [2.596, 6.426, 6.348], [6.626, 6.039, 5.117], [0.915, 9.483, 8.255], [4.179, 9.145, 10.384], [0.269, 1.585, 7.448], [8.018, 1.31, 3.333], [1.164, 8.937, 10.752], [9.249, 1.198, 0.987], [6.797, 7.753, 9.667], [3.428, 8.744, 5.388], [9.412, 5.351, 3.936], [9.785, 0.032, 9.443], [6.729, 0.464, 0.406], [8.305, 4.983, 7.878], [4.888, 3.136, 7.673], [1.292, 0.647, 10.521], [6.835, 3.54, 1.954], [8.383, 9.344, 7.789], [3.779, 9.531, 2.345], [6.072, 10.824, 5.511], [3.846, 6.343, 3.64], [0.752, 7.719, 4.88], [1.047, 5.064, 4.061], [6.211, 2.518, 5.219], [2.877, 0.965, 8.391], [4.433, 6.247, 0.221], [8.443, 1.314, 7.539], [1.396, 1.853, 3.005], [8.48, 3.413, 5.901], [0.0, 7.204, 7.614], [5.839, 7.929, 7.083], [7.829, 5.376, 10.854], [4.456, 4.89, 5.662], [8.163, 8.955, 3.428], [5.584, 0.69, 8.74]], "Y": [[8.488, 7.153, 8.12], [6.498, 4.385, 6.58], [4.729, 7.533, 2.071], [1.396, 1.527, 5.422], [7.57, 10.75, 9.283], [4.709, 1.209, 6.709], [10.717, 5.904, 5.709], [8.61, 3.213, 0.18], [7.278, 9.063, 5.752], [10.276, 9.22, 4.24]], "Zr": [[10.226, 1.791, 2.758], [9.595, 3.398, 7.621], [2.606, 5.02, 10.782], [4.96, 10.432, 0.867], [0.005, 5.394, 2.33], [6.008, 2.304, 3.246], [2.558, 10.083, 9.404], [6.01, 4.825, 0.613], [8.002, 7.413, 0.562], [3.004, 4.56, 4.094], [10.585, 10.368, 0.326], [4.891, 7.557, 8.896], [2.725, 2.468, 1.596], [1.743, 8.422, 6.523], [7.998, 6.674, 3.765], [10.138, 10.603, 7.427], [0.626, 7.32, 9.605], [7.819, 10.469, 2.014], [4.654, 6.974, 5.486], [1.213, 2.208, 9.25], [8.157, 1.499, 5.46], [3.116, 4.72, 7.345], [4.781, 2.395, 9.581], [4.449, 10.053, 4.208]]}}, "structure_relaxed_by_dft": {"cubic_cell_side_angstrom": 10.871, "positions_angstrom": {"O": [[2.314, 6.163, 9.127], [10.371, 10.525, 2.446], [4.258, 3.629, 0.415], [5.627, 0.361, 2.81], [2.864, 3.594, 9.1], [0.474, 4.279, 7.242], [9.0, 10.494, 5.539], [2.387, 4.558, 2.04], [8.699, 9.421, 0.511], [8.918, 7.472, 5.535], [3.228, 8.63, 8.107], [3.748, 1.108, 0.304], [9.461, 6.946, 1.992], [0.888, 6.064, 0.464], [6.666, 6.365, 2.056], [4.074, 2.933, 3.168], [1.504, 3.2, 0.201], [5.63, 8.302, 4.211], [2.585, 3.292, 5.838], [10.038, 3.664, 1.832], [4.844, 5.826, 7.972], [6.53, 3.278, 10.088], [10.148, 3.01, 9.523], [3.362, 0.595, 5.128], [6.356, 8.919, 1.357], [10.171, 1.846, 4.725], [0.699, 10.177, 5.814], [9.565, 7.333, 9.994], [2.554, 6.379, 6.318], [6.633, 6.083, 5.185], [0.882, 9.5, 8.26], [4.192, 9.196, 10.35], [0.305, 1.571, 7.448], [8.011, 1.332, 3.3], [1.165, 8.973, 10.761], [9.251, 1.216, 0.955], [6.834, 7.954, 9.634], [3.41, 8.717, 5.431], [9.423, 5.361, 3.918], [9.627, 10.836, 9.432], [6.681, 0.478, 0.453], [8.36, 4.977, 7.871], [4.931, 3.153, 7.711], [1.203, 0.675, 10.418], [6.839, 3.534, 1.961], [8.404, 9.312, 7.711], [3.75, 9.497, 2.383], [6.034, 10.817, 5.507], [3.842, 6.335, 3.685], [0.74, 7.68, 4.857], [1.038, 4.977, 4.078], [6.221, 2.524, 5.221], [2.922, 0.993, 8.388], [4.476, 6.259, 0.197], [8.549, 1.391, 7.445], [1.383, 1.808, 2.966], [8.515, 3.484, 5.842], [0.021, 7.174, 7.62], [5.784, 8.075, 7.1], [7.807, 5.428, 10.802], [4.471, 4.847, 5.644], [8.133, 8.918, 3.423], [5.65, 0.669, 8.736]], "Y": [[8.556, 7.138, 8.094], [6.518, 4.387, 6.595], [4.735, 7.506, 2.131], [1.391, 1.503, 5.415], [7.452, 10.351, 9.416], [4.712, 1.236, 6.712], [10.726, 5.865, 5.715], [8.61, 3.19, 0.128], [7.269, 9.068, 5.738], [10.267, 9.194, 4.222]], "Zr": [[10.208, 1.797, 2.737], [9.623, 3.361, 7.578], [2.638, 5.026, 10.79], [4.915, 10.421, 0.929], [0.025, 5.383, 2.335], [6.0, 2.299, 3.248], [2.532, 10.113, 9.405], [6.017, 4.813, 0.623], [8.014, 7.406, 0.59], [3.012, 4.542, 4.111], [10.536, 10.394, 0.29], [4.882, 7.616, 8.891], [2.722, 2.47, 1.589], [1.706, 8.408, 6.525], [7.993, 6.672, 3.786], [10.074, 10.623, 7.418], [0.657, 7.335, 9.618], [7.797, 10.468, 2.042], [4.646, 6.95, 5.564], [1.249, 2.28, 9.197], [8.177, 1.541, 5.431], [3.114, 4.697, 7.328], [4.825, 2.351, 9.596], [4.433, 10.028, 4.255]]}}, "run_times": ["melt and quench on the learned potential PET-MAD-S 1.6 (with VASP's single points, to correct its pressure), 6 runs (97 to 102 atoms): 4,230 to 7,935 s each on 4 vCPUs (AMD EPYC, Intel Xeon).", "r²SCAN+rVV10 relaxation in VASP, 5 runs (97 to 102 atoms): 336 to 968 s each on 16 vCPUs (AMD EPYC, Intel Xeon).", "r²SCAN response to a field in VASP, 4 runs (97 to 102 atoms): 1,248 to 2,754 s each on 16 vCPUs (AMD EPYC, Intel Xeon).", "r²SCAN+rVV10 force constants in VASP, 4 runs (97 to 102 atoms): 544 to 958 s each on 16 vCPUs (AMD EPYC, Intel Xeon).", "r²SCAN+rVV10 elastic constants in VASP, 5 runs (97 to 102 atoms): 725 to 1,456 s each on 16 vCPUs (AMD EPYC, Intel Xeon).", "HSE06 levels in VASP, 4 runs (97 to 102 atoms): 215 to 412 s each on 16 vCPUs (AMD EPYC, Intel Xeon).", "r²SCAN optical spectrum in VASP, 4 runs (97 to 102 atoms): 606 to 1,021 s each on 16 vCPUs (AMD EPYC, Intel Xeon)."]}